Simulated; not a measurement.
{"material": "amorphous C₆₄H₃₆ at 1.970 g/cm³", "family": "covalent amorphous films", "design": {"base": "C", "second": "H", "second_percent": 36, "third": null, "third_percent": 0, "fourth": null, "fourth_percent": 0, "packing": 75}, "nominal_atomic_percent": {"C": 64.0, "H": 36.0}, "method": "One cell of this glass, which learned potentials quenched from the melt and DFT then relaxed. One cell's values scatter about the glass's. Springs hindered gas molecules from forming while it was hot, and where there is Si they also hinder any O from bonding to C or H. The density is an input. So fast a quench leaves far more dangling bonds than a real film has, and the composition may really crystallise or unmix. VASP then calculated the cells in r²SCAN+rVV10 at one k-point, without spin. A cell counts as relaxed if no force is over 0.15 eV/Å. A learned potential proposes how the ions follow a strain or a field, and directions in which it slides are pinned. That can leave one cell's modulus a fifth too high. The moduli are Voigt's averages, an upper bound. Neighbours are counted within 0.4 Å of the sum of their covalent radii but not across four-membered rings, and their means are over the atoms other than hydrogen. The mean bond length averages each kind of bond's median, and leaves out bonds to hydrogen. The formation energy is from the elements' crystals and molecules, whose runs had their own cutoff and k-meshes, with no correction. The electrons' responses are plain r²SCAN's. The spectrum is of independent electrons on a finer mesh, with the empty bands raised by HSE06's shift. The index is at 633 nm, from ε∞ in a finite field, with that spectrum's dispersion. A defect's absorption can pull a cell's index below √ε∞.", "check_against_measurements": {"summary": "Against measurements on deposited films, at their measured densities, this method's mean error, and its root-mean-square error in a change, were: Young's modulus 15% high and 31% (9 cases, and 4 with no value); index 31% high and 76% (10 cases, and 7 with no value); dielectric constant κ 4% low and 23% (13 cases, and 1 with no value). Over amorphous materials of all sorts, they were 1% high and 2% for 50 bond lengths, and 1% high and 13% for 53 coordination numbers. The index did no better than predicting no change. No formation energy or thermal conductivity was compared.", "properties": {"Young's modulus": {"bar": "missed, with an error in a change of 31%, against a bar of 22% and 143% for predicting no change", "least_change_taken_as_resolved": "37%"}, "dielectric constant κ": {"bar": "missed, with an error in a change of 23%, against a bar of 15% and 40% for predicting no change", "least_change_taken_as_resolved": "27%"}, "mean bond length": {"bar": "missed, with an error in a change of 2.7% among films, against a bar of 2% and 22% for predicting no change", "least_change_taken_as_resolved": "4%"}, "mean coordination number": {"bar": "missed, with an error in a change of 13% (15% among films), against a bar of 10% and 69% for predicting no change", "least_change_taken_as_resolved": "17%"}}, "failed": {"refractive index": "an error in a change of 76%, against a bar of 3.5% and 18% for predicting no change"}}, "atoms_in_the_cell": {"C": 86, "H": 48}, "density_g_per_cm3": 1.97, "youngs_modulus_gpa": 167.199, "mean_coordination": 3.302, "mean_bond_length_angstrom": 1.468, "formation_energy_ev_per_atom": 0.249, "pressure_gpa": 6.517, "bulk_modulus_gpa": 127.698, "shear_modulus_gpa": 65.221, "failures": [], "structure_from_the_learned_potential": {"cubic_cell_side_angstrom": 9.696, "positions_angstrom": {"C": [[0.773, 0.27, 7.287], [8.813, 3.269, 0.05], [8.012, 3.343, 7.454], [1.429, 0.148, 4.259], [7.586, 8.62, 7.063], [0.362, 1.959, 3.223], [0.323, 6.464, 6.029], [5.844, 4.655, 4.794], [7.877, 6.496, 2.757], [9.101, 1.819, 2.092], [9.162, 5.337, 6.52], [6.69, 3.473, 7.899], [5.215, 2.645, 6.15], [2.274, 3.242, 5.822], [0.607, 9.279, 1.876], [0.92, 3.585, 1.673], [9.151, 3.229, 1.505], [4.851, 8.386, 4.493], [4.14, 0.792, 1.874], [2.756, 2.493, 2.892], [0.263, 6.534, 4.656], [2.332, 9.259, 5.29], [6.71, 9.181, 1.034], [1.463, 9.153, 3.056], [9.282, 1.449, 5.415], [6.148, 4.328, 8.858], [7.091, 8.184, 5.728], [9.612, 5.387, 3.906], [5.623, 2.455, 7.539], [6.464, 8.606, 2.24], [5.841, 4.427, 3.254], [8.974, 4.451, 7.531], [7.16, 7.449, 2.57], [2.337, 9.329, 9.07], [4.811, 3.959, 9.18], [0.209, 0.976, 9.579], [0.39, 8.095, 1.114], [7.672, 8.807, 9.609], [3.375, 0.566, 8.528], [1.856, 3.483, 0.464], [2.797, 2.328, 0.488], [8.158, 2.3, 4.982], [0.453, 1.127, 4.397], [4.785, 0.68, 3.06], [0.175, 5.7, 9.444], [9.475, 1.193, 6.783], [6.926, 8.483, 8.233], [8.945, 6.71, 9.242], [3.489, 1.819, 8.983], [3.208, 1.833, 1.696], [3.619, 2.633, 3.925], [5.645, 9.224, 3.415], [4.387, 2.801, 8.366], [8.94, 7.898, 0.222], [4.365, 4.893, 6.864], [5.588, 7.996, 5.593], [2.403, 4.958, 0.237], [2.614, 7.325, 2.06], [9.077, 1.992, 9.03], [2.442, 4.647, 8.446], [1.014, 0.223, 8.655], [0.752, 7.651, 6.752], [6.925, 3.679, 2.54], [2.497, 8.191, 3.11], [3.269, 8.239, 4.462], [9.677, 4.34, 8.853], [8.63, 5.351, 2.963], [1.361, 2.772, 2.799], [3.952, 6.722, 1.859], [8.189, 4.088, 2.345], [1.361, 8.839, 6.413], [5.634, 7.876, 8.067], [1.455, 7.124, 1.197], [5.104, 7.423, 6.848], [8.755, 2.045, 7.696], [4.623, 1.668, 4.056], [3.399, 3.722, 4.928], [1.338, 5.953, 0.443], [0.116, 0.772, 1.28], [4.746, 3.999, 5.697], [2.984, 5.026, 4.285], [1.332, 3.65, 8.724], [3.797, 4.153, 8.027], [5.242, 1.598, 5.32], [6.606, 5.414, 0.019], [4.321, 6.232, 7.122]], "H": [[3.312, 5.211, 0.713], [4.494, 4.049, 0.507], [8.105, 1.465, 2.34], [2.948, 0.352, 5.723], [0.327, 4.442, 4.23], [8.079, 0.089, 9.361], [6.462, 9.653, 3.997], [2.473, 8.325, 8.676], [5.762, 5.731, 4.936], [4.657, 7.186, 2.534], [7.442, 2.455, 5.763], [7.623, 5.38, 0.36], [3.106, 7.279, 4.943], [8.584, 8.996, 7.064], [4.026, 5.662, 2.05], [4.303, 6.903, 0.842], [2.567, 2.409, 6.457], [8.456, 5.116, 5.733], [6.799, 4.378, 5.222], [4.301, 0.075, 1.088], [1.891, 4.053, 6.423], [4.904, 3.978, 2.941], [6.471, 6.368, 9.22], [6.206, 0.417, 0.805], [6.607, 2.751, 2.068], [7.527, 7.189, 5.535], [5.978, 5.44, 0.9], [0.351, 7.494, 4.169], [2.139, 5.468, 7.803], [7.558, 8.804, 4.965], [5.966, 1.432, 7.717], [5.853, 5.432, 2.848], [2.402, 4.89, 3.382], [5.086, 7.603, 8.96], [8.2, 6.543, 8.491], [7.766, 3.493, 9.685], [3.844, 5.633, 4.04], [5.718, 0.694, 5.669], [7.631, 1.852, 4.144], [1.454, 2.907, 5.206], [1.297, 2.769, 8.107], [2.404, 9.289, 0.454], [0.978, 4.623, 1.991], [2.378, 5.582, 4.986], [3.984, 0.242, 7.691], [3.858, 6.376, 8.094], [0.295, 7.707, 7.726], [8.499, 3.272, 4.643]]}}, "structure_relaxed_by_dft": {"cubic_cell_side_angstrom": 9.696, "positions_angstrom": {"C": [[0.782, 0.265, 7.308], [8.814, 3.274, 0.055], [8.019, 3.336, 7.424], [1.43, 0.159, 4.261], [7.601, 8.608, 7.062], [0.347, 1.952, 3.228], [0.325, 6.474, 6.039], [5.847, 4.653, 4.805], [7.9, 6.496, 2.741], [9.087, 1.82, 2.093], [9.171, 5.335, 6.52], [6.698, 3.479, 7.905], [5.209, 2.636, 6.152], [2.271, 3.236, 5.824], [0.619, 9.291, 1.871], [0.928, 3.588, 1.686], [9.15, 3.23, 1.507], [4.854, 8.372, 4.48], [4.156, 0.796, 1.858], [2.757, 2.473, 2.899], [0.294, 6.53, 4.667], [2.339, 9.26, 5.299], [6.698, 9.184, 1.009], [1.461, 9.17, 3.048], [9.265, 1.429, 5.432], [6.153, 4.338, 8.853], [7.088, 8.202, 5.72], [9.598, 5.37, 3.929], [5.62, 2.447, 7.54], [6.462, 8.606, 2.218], [5.848, 4.442, 3.26], [8.979, 4.441, 7.525], [7.202, 7.465, 2.543], [2.364, 9.327, 9.096], [4.798, 3.984, 9.165], [0.223, 0.987, 9.586], [0.39, 8.105, 1.109], [7.674, 8.822, 9.596], [3.386, 0.568, 8.532], [1.867, 3.505, 0.477], [2.794, 2.337, 0.488], [8.117, 2.262, 5.01], [0.432, 1.111, 4.406], [4.797, 0.668, 3.05], [0.156, 5.7, 9.44], [9.459, 1.169, 6.798], [6.927, 8.509, 8.226], [8.929, 6.716, 9.243], [3.482, 1.831, 8.973], [3.209, 1.825, 1.7], [3.627, 2.623, 3.922], [5.647, 9.208, 3.398], [4.375, 2.808, 8.351], [8.931, 7.908, 0.224], [4.353, 4.908, 6.85], [5.594, 7.994, 5.581], [2.399, 4.977, 0.224], [2.61, 7.325, 2.061], [9.071, 1.996, 9.036], [2.426, 4.651, 8.432], [1.037, 0.234, 8.668], [0.762, 7.651, 6.769], [6.918, 3.668, 2.546], [2.491, 8.188, 3.109], [3.26, 8.232, 4.46], [9.67, 4.333, 8.858], [8.628, 5.333, 2.982], [1.353, 2.756, 2.808], [3.962, 6.735, 1.852], [8.181, 4.077, 2.348], [1.383, 8.835, 6.438], [5.609, 7.934, 8.062], [1.45, 7.126, 1.194], [5.096, 7.448, 6.858], [8.748, 2.033, 7.7], [4.636, 1.653, 4.046], [3.403, 3.713, 4.927], [1.328, 5.958, 0.437], [0.113, 0.786, 1.277], [4.739, 3.999, 5.692], [2.979, 5.019, 4.277], [1.325, 3.655, 8.729], [3.797, 4.167, 8.031], [5.244, 1.588, 5.313], [6.605, 5.421, 0.044], [4.324, 6.244, 7.12]], "H": [[3.323, 5.257, 0.66], [4.493, 4.048, 0.502], [8.074, 1.48, 2.323], [2.972, 0.351, 5.724], [0.342, 4.425, 4.232], [8.067, 0.111, 9.347], [6.467, 9.636, 3.983], [2.496, 8.313, 8.716], [5.782, 5.731, 4.964], [4.655, 7.203, 2.542], [7.372, 2.35, 5.786], [7.624, 5.364, 0.388], [3.102, 7.265, 4.937], [8.632, 8.884, 7.069], [4.048, 5.67, 2.03], [4.32, 6.943, 0.84], [2.552, 2.384, 6.447], [8.48, 5.1, 5.718], [6.806, 4.361, 5.23], [4.343, 0.121, 1.041], [1.892, 4.043, 6.436], [4.898, 4.027, 2.935], [6.472, 6.387, 9.262], [6.169, 0.406, 0.767], [6.589, 2.74, 2.078], [7.594, 7.246, 5.487], [5.971, 5.433, 0.924], [0.502, 7.456, 4.146], [2.137, 5.473, 7.776], [7.525, 8.871, 4.971], [5.95, 1.417, 7.724], [5.892, 5.452, 2.862], [2.375, 4.88, 3.386], [5.066, 7.655, 8.96], [8.173, 6.554, 8.496], [7.772, 3.503, 9.686], [3.838, 5.623, 4.011], [5.699, 0.674, 5.67], [7.601, 1.819, 4.154], [1.446, 2.928, 5.196], [1.299, 2.76, 8.122], [2.438, 9.29, 0.481], [0.979, 4.624, 2.026], [2.388, 5.584, 4.989], [3.975, 0.253, 7.676], [3.862, 6.401, 8.097], [0.302, 7.707, 7.746], [8.423, 3.259, 4.699]]}}, "run_times": ["melt and quenches on learned NEPs in LAMMPS, and an anneal on PET-MAD-S 1.6, 6 runs (133 to 134 atoms): 7,015 to 11,927 s each on 4 vCPUs (AMD EPYC).", "r²SCAN+rVV10 relaxation in VASP, 5 runs (133 to 134 atoms): 292 to 686 s each on 16 vCPUs (AMD EPYC, Intel Xeon).", "r²SCAN response to a field in VASP, with no result, 3 runs: 65 to 3,199 s each on 16 vCPUs (AMD EPYC, Intel Xeon).", "r²SCAN+rVV10 elastic constants in VASP, 5 runs (133 to 134 atoms): 409 to 1,107 s each on 16 vCPUs (AMD EPYC).", "HSE06 levels in VASP, 4 runs (133 to 134 atoms): 63 to 361 s each on 16 vCPUs (AMD EPYC, Intel Xeon).", "r²SCAN optical spectrum in VASP, 4 runs (133 to 134 atoms): 297 to 477 s each on 16 vCPUs (AMD EPYC, Intel Xeon).", "r²SCAN response to a field in VASP (133 atoms): 1,136 s on 16 vCPUs (AMD EPYC).", "r²SCAN+rVV10 force constants in VASP (133 atoms): 583 s on 16 vCPUs (AMD EPYC)."]}